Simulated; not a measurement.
{"formula": "PrH2", "space_group": "Fm-3m", "property": "relaxed structure and ground state", "method": {"name": "OFR2", "program": "VASP 6.6.1", "in_general": "The crystal is relaxed with density functional theory in VASP, a plane-wave PAW code, using OFR2, a meta-GGA functional that takes the density's Laplacian in place of the orbitals' kinetic energy, with spin. DFT starts from a learned potential's guess (PET-MAD or PET-OMat) where that lies near the starting structure, and from the starting structure too where the guess goes far. A few collinear magnetic orders are tried wherever a moment survives, and the relaxation keeps the starting symmetry unless such an order lowers it. All this is at 0 K, for perfectly ordered crystals, without zero-point energy, spin–orbit coupling, a Hubbard U or long-range dispersion forces. VASP gives the energies, forces and stresses, and our own optimiser moves the atoms and the cell, with the stress corrected for the finite cutoff. In our tests 14 of 17 magnets with up to four atoms gave a result, for 4 to 38 core-hours each, and most larger ones hadn't after three hours on 16 CPUs. Its stress missed its energy's slope by enough to move the volumes of elemental H, Mn and Fe by 4 to 5%, and its forces on Zr were noisy by up to 0.08 eV/Å. Two elements that it doesn't take here converged in it to energies that seem too low by over 0.1 eV per atom, and a compound could do the same.", "caveats": ["Holding 4f in the core can leave false steps in formation energy against La and Lu, which keep it in the valence. We haven't measured them in OFR2. A frozen 4f shell overstates the lanthanides' contraction. In our r²SCAN tests against measured cells, insulators' volumes were typically 2% too large with Pr or Nd and 1 to 2% too small with Dy to Tm, against 0.5% too large with Y, La or Lu.", "In our tests this functional took one or more elements, which it isn't run on, to energies that seem too low by over 0.1 eV per atom. A compound could do the same.", "Our PAW files hold the 4f electrons of Pr in the core, as those of a trivalent ion, so its 4f moments and levels are left out unless a method treats that shell by name."]}, "notes": ["Pr is calculated as trivalent, with its 4f electrons held in the core, so their moment and levels are left out.", "Holding 4f in the core can leave false steps in formation energy against La and Lu, which keep it in the valence. We haven't measured them in OFR2. A frozen 4f shell overstates the lanthanides' contraction. In our r²SCAN tests against measured cells, insulators' volumes were typically 2% too large with Pr or Nd and 1 to 2% too small with Dy to Tm, against 0.5% too large with Y, La or Lu."], "values": {"volume_Å3_per_atom": 13.94, "density_g_per_cm3": 5.67, "formation_energy_eV_per_atom": -0.694, "band_gap_eV": 0.0, "magnetic_order_without_4f_moments": "none"}, "structure": {"cell": {"a": 5.51}, "sites": [["Pr", "4a", 0, 0, 0], ["H", "8c", 0.25, 0.25, 0.25]], "relaxed_in": "OFR2", "starting_structure": "a measured one, of the deuterated compound, from the Crystallography Open Database", "before_relaxation": {"space_group": "Fm-3m", "cell": {"a": 5.491}, "sites": [["Pr", "4a", 0, 0, 0], ["H", "8c", 0.25, 0.25, 0.25]]}}, "measured": ["Measured at an unlisted temperature: a = 5.491 Å (Arons and Cable, Solid State Communications 55, 835, 1985; COD 1537670). That crystal had deuterium in place of hydrogen. The relaxed volume is 1.0% larger."], "notes_on_the_results": {"notes": ["Relaxed PrH₂: space group Fm-3m, 3 atoms in the primitive cell, 13.94 Å³ per atom, 5.67 g/cm³", "Neighbours: Pr has 8 H at 2.39 Å and 12 Pr at 3.90 Å [PrH₈ cube]. H has 4 Pr at 2.39 Å.", "Formation energy: −0.694 eV per atom, from double hcp Pr (space group P6_3/mmc) and H₂ molecules.", "Magnetism: no moments. No lower state came from starting with parallel spins. The first, coarse run had moments, which died in the relaxation. Pr's 4f moment is left out, since its 4f electrons are held in the core.", "Band gap (OFR2): none, so it is a metal. The density of states at the Fermi level, averaged over about 0.1 eV, is 0.27 per eV per atom."]}, "run_times": {"this_calculation": ["VASP, OFR2 single point, 3 runs (3 atoms, light settings): from 23 s (8×8×8 k-mesh) to 3.8 min (8×8×8 k-mesh, spin-polarised) on 4 vCPUs (AMD EPYC), summing to 6.7 min.", "The learned potential PET-OMat, finite-difference Hessian to precondition DFT's relaxation, 3 runs (3 atoms): 12 to 17 s each on 4 vCPUs (AMD EPYC), summing to 41 s.", "VASP, OFR2 relaxation, 3 runs (3 atoms): from 5.0 min (14×14×14 k-mesh, 3 steps) to 12 min (8×8×8 k-mesh, spin-polarised, 3 steps) on 4 vCPUs (AMD EPYC), summing to 27 min.", "VASP, OFR2 single point with band energies (3 atoms, 1,024 k-points, bands at 108 k-points): 87 s on 4 vCPUs (AMD EPYC).", "Together these used 2.4 vCPU-hours."]}}